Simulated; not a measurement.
{"formula": "Cu2ScO4", "space_group": "I4_1/a", "property": "band gap and magnetic moments under pressure", "method": {"name": "r²SCAN, from cells of slightly less and more volume with the shape and atoms relaxed, at 0 K", "program": "dft", "known_error": "In our tests of r²SCAN on nine mostly stiff crystals without moments, the gap's dE/d ln V was on average 1.0 eV from the measured one and its dE/dP 7 meV per GPa, though a soft crystal's error per GPa can be many times that, and those tests say nothing of a magnet's slopes."}, "notes": ["The remaining notes are on the crystal's structure and ground state.", "r²SCAN can choose the wrong magnetic order, or give one to a crystal that really has none."], "caution": "Some of these results are doubtful; see the notes after them.", "values": {"gap_slope_with_pressure_meV_per_GPa": -4.8, "gap_slope_with_log_volume_eV": 0.89, "least_direct_gap_slope_with_log_volume_eV": 0.79, "log_moment_slope_with_log_volume": 0.16, "hydrostatic_bulk_modulus_GPa": 186}, "structure": {"origin_choice": 2, "cell": {"a": 5.435, "c": 9.365}, "sites": [["Cu", "8c", 0, 0, 0], ["Sc", "4b", 0, 0.25, 0.625], ["O", "16f", 0.1548, 0.0547, 0.8219]], "relaxed_in": "r²SCAN", "starting_structure": "a calculated one from the Alexandria database"}, "ground_state": {"method": "r²SCAN", "program": "dft", "energy_above_hull_meV_per_atom": 5, "band_gap_eV": 0.33, "magnetic_order": "antiferromagnetic"}, "notes_on_the_results": {"notes": ["With 1% less and more volume (steps of 0.01 in ln V), and the shape and atoms relaxed, in the same magnetic order, the pressure changes by +1.90 and −1.81 GPa, which is a bulk modulus of 186 GPa. Each 1% of volume changes a by 0.36%, as a mean over directions in its plane, and c by 0.27%.", "The r²SCAN gap changes by −9 meV when squeezed and by +9 meV when stretched, so dE/d ln V is 0.89 eV and dE/dP is −4.8 meV per GPa.", "The least direct gap changes by −8 meV when squeezed and by +8 meV when stretched, so its dE/d ln V is 0.79 eV and its dE/dP is −4.3 meV per GPa.", "The integral of the spin density's size, which is 0.15 μB per atom, changes by −0.17% when squeezed and by +0.14% when stretched, so d ln m/d ln V is 0.16.", "A slope of under 1 eV in the volume is within the method's error, so even its sign is unsure.", "The remaining notes are on the crystal's structure and ground state.", "In its magnetic order, a distortion strains the crystal by up to 2.2% and shifts atoms by up to 0.04 Å, which is averaged out in the structure that is given.", "Without a U, the gap in r²SCAN of a compound with moments on an open d shell can be several times too narrow."]}, "run_times": {"this_property": ["r²SCAN relaxation in a fixed cell, 9 runs (28 atoms, 168 k-points, spin-polarised): from 2.5 min (1 step) to 15 min (5 steps) on 16 vCPUs (AMD EPYC), summing to 64 min.", "r²SCAN single point with band energies, 3 runs (28 atoms, 168 k-points, bands at 66 k-points, spin-polarised): 1.9 to 3.8 min each on 16 vCPUs (AMD EPYC), summing to 7.5 min.", "Together these used 19 vCPU-hours."]}}